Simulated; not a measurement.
{"formula": "Zr6In2N", "space_group": "Fm-3m", "property": "orbital make-up of the electronic states", "method": {"name": "r²SCAN, with Löwdin's projections of the states", "program": "our DFT code", "known_error": "In our tests on 61 crystals, our DFT code and VASP agreed within 0.05 eV on a centre and 1 point on a share nine times in ten, but another choice of orbitals often changes a share by 10 to 60% of itself, and typically moves a centre by 0.1 eV, or by 0.3 for an early metal's d and 0.7 for a metal's p."}, "notes": ["Our DFT code projects the states on free atoms' orbitals, made orthogonal by Löwdin's method, and our own script averages over energy, so counts and shares are approximate.", "A shell's centre is the mean energy of the middle 80% of its filled states, over all its element's atoms, and its marks are the means around their 10% and 90% points. Its count includes its share of the bonds, so a formally empty shell has one too.", "What a shell has below the lowest energy that is counted, as in the 2s bands of N, O and F, is left out, so its count can be short.", "Energies are from the Fermi level, and states are counted down to −12 eV, or −17 for In 5s. A shell may have gaps between its marks, so its centre is a mean and needn't be a level. Weight in a distant band can pull a mark far out, and the centre too.", "Densities of states are of both spins, and are converged to about 5%, except beside narrow peaks and in dips. Those at the Fermi level are averaged over about 0.1 eV, so beside a steep edge they take in its tail.", "The rest of the states lies in shells that aren't named, such as most elements' outer s, or in no orbital, as between the atoms. Most metals' empty p shells aren't projected on, so their neighbours' counts and shares take in part of that weight.", "These states are calculated without spin–orbit coupling, which would split In 5p."], "caution": "The crystal's structure or ground state is in some doubt; see the notes after the results.", "structure": {"cell": {"a": 9.006}, "sites": [["Zr", "24e", 0.2526, 0, 0], ["In", "8c", 0.25, 0.25, 0.25], ["N", "4a", 0, 0, 0]], "relaxed_in": "r²SCAN", "starting_structure": "a calculated one from the Alexandria database"}, "values": {"filled_shells": {"Zr 4d": {"electrons_per_atom": 2.9, "centre_eV": -1.6, "lower_mark_eV": -4.9, "upper_mark_eV": -0.2}, "In 5s": {"electrons_per_atom": 1.1, "centre_eV": -6.25, "lower_mark_eV": -7.0, "upper_mark_eV": -4.5}, "In 5p": {"electrons_per_atom": 2.5, "centre_eV": -2.25, "lower_mark_eV": -3.8, "upper_mark_eV": -1.1}, "N 2p": {"electrons_per_atom": 4.1, "centre_eV": -4.88, "lower_mark_eV": -5.3, "upper_mark_eV": -2.4}}, "states_at_the_fermi_level_per_eV_per_atom": 0.91, "mean_states_per_eV_per_atom_in_ranges_from_the_fermi_level": {"−1.5 to 0 eV": 0.82, "−0.3 to 0 eV": 1.32, "0 to 0.3 eV": 0.53, "0 to 1.5 eV": 0.83}, "shares_at_the_fermi_level_percent": {"Zr 4d": 84, "In 5p": 6, "N 2p": 3, "the rest": 6}, "states_at_the_fermi_level_per_eV_per_atom_of_its_element": {"Zr 4d": 1.15, "In 5s": 0.008, "In 5p": 0.26, "N 2p": 0.25}}, "ground_state": {"method": "r²SCAN", "program": "our DFT code", "energy_above_hull_meV_per_atom": 79, "magnetic_order": "ferromagnetic", "kind_of_order_is_decided_in_this_method": false}, "notes_on_the_results": {"notes": ["Within 1.5 eV of the Fermi level the density of states, per eV and atom and averaged over about 0.1 eV, is highest (1.51) at −0.15 eV. It stays above half of that from −0.42 to +0.08 eV. Within 1.5 eV of the Fermi level it is lowest (0.40) at +0.25 eV.", "The remaining notes are on the crystal's structure and ground state.", "The magnetic order is undecided, since the lowest states are too close to rank with confidence. DFT often gives a metal weak moments that the real one lacks, so this one's may not be real."]}, "run_times": {"this_property": ["Our DFT code, r²SCAN single point with density of states (9 atoms, 7×7×7 k-mesh, 13×13×13 k-mesh for the density of states, spin-polarised): 18 s on 16 vCPUs (AMD EPYC)."]}}